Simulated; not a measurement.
{"material": "amorphous SiO₂/largely crystalline HfO₂ with an oxide layer of 75% Pr and 25% Gd", "family": "dipole layers between amorphous silica and largely crystalline hafnia", "design": {"dopant": "Pr", "codopant": "Gd", "share": 25}, "added_cations_1e14_per_cm2": {"Gd": 1.81, "Pr": 5.44}, "method": "Learned potentials made this structure. NEP89 quenched the two films, and PET-MAD relaxed them, and then, with every mass set to 25 u, melted the middle of the stack at 5000 K, held it at 3200 K for 4.5 ps, cooled it to 1400 K in 9 ps and then to 100 K, and relaxed it. r²SCAN in VASP at 420 eV (PAW, Γ point, dipole correction) then relaxed it for up to 12 steps, towards 0.12 eV/Å. Atoms tagged 0 stayed where the potentials put them, and those tagged 2 moved as one body. A threshold shift is the vacuum step of a blank, which is the same stack with a layer of HfO₂, less this stack's. The learned potential is poor for open 4f shells, so it melted Y in place of Gd, and only the DFT relaxation tells the two apart. There Gd is trivalent, with its 4f electrons held in the core, so their levels are left out of the gap. The learned potential is poor for open 4f shells, so it melted La in place of Pr, and only the DFT relaxation tells the two apart. There Pr is trivalent, with its 4f electrons held in the core, so their levels are left out of the gap. Our DFT code has no PAW file of Eu, Gd or Yb with 4f in the core, so VASP calculated these cells. The undoped ones are our DFT code's.", "check_against_measurements": "This method missed its check: for six elements, differences between mean shifts were 0.32 V off, where 0.25 was allowed and predicting no change gives 0.44. That supports a large change's direction, and not its size. The other quantities are unchecked. Measured with Gd alone, in other stacks: about −0.35 V from a cap of unknown dose, though +0.11 V without the gate's silicon overlayer (Caraveo-Frescas et al., Applied Physics Letters, 2012). No measured shift was compared for Pr.", "limits": "There is no silicon channel, gate metal or fixed charge, and the layer was put at the interface by hand. The potentials have no explicit long-range electrostatics. PET-MAD's energies favour large dipoles more than r²SCAN's do, so it probably exaggerates differences between layers. The slab's free faces can set its gap. The melt's height is fixed by an assumed volume for each oxide, which the added thickness mostly repeats.", "note": "This is one small glass. Its step scatters from glass to glass by 0.6 to 1.2 V, depending on the layer, so only the mean of many is a prediction. A state's shares are of its weight inside VASP's PAW spheres, and another division would give other shares.", "caution": "Some of these results are doubtful; see the notes after them.", "zero_of_the_shifts": "The blank only adds HfO₂ to HfO₂, which should shift nothing, yet its vacuum step lies 0.26 ± 0.05 V from that of the stack with no layer, for an unknown cause. So the zero of these shifts is unsure by about that much, and those from the blank were mostly more negative than the measured ones.", "threshold_shift_of_all_cells_V": {"mean": -0.551, "standard_error": 0.065, "cells": 128, "mean_from_the_stack_with_no_layer": -0.287}, "r2SCAN": {"vacuum_step_hafnia_less_silica_eV": -1.696, "slab_gap_eV": 4.11, "highest_filled_state_shares": {"O": 0.9, "Si": 0.0, "Hf": 0.0, "Pr": 0.02, "Gd": 0.08}, "lowest_empty_state_shares": {"O": 0.15, "Si": 0.0, "Hf": 0.85, "Pr": 0.0, "Gd": 0.0}, "threshold_shift_V": 0.928, "largest_force_left_eV_per_angstrom": 0.071, "dopants": {"Gd": {"effective_coordination_number": 5.5, "oxygen_bond_angstrom": 2.287, "share_of_its_oxygens_on_Si": 0.5, "share_of_its_oxygens_on_Hf": 0.4}, "Pr": {"effective_coordination_number": 5.09, "oxygen_bond_angstrom": 2.4, "share_of_its_oxygens_on_Si": 0.63, "share_of_its_oxygens_on_Hf": 0.37}}, "Si_O_Si_bridges": 40, "oxygens_on_one_Si": 16, "O_O_bonds": 0}, "structure_from_the_learned_potentials": {"cell_angstrom": [10.5, 10.5, 30.0], "elements": "O Si Si O O Si Si O O Si O O O O O O Si Si O O O O O Si O O O O O Si O O Si Si Si O O O O O Si O Si O O Si O Si O O O O O O Si Si Si O Si O Si O O O O O Si Si Si O O O O O Hf O O O O O Hf O Hf O Hf O O O O Hf O O O O O Hf O Hf Hf O Hf O O Hf Hf O O O O Hf O O Hf O O Hf Hf O Hf Hf O Hf Hf O O O Hf O O O O Hf O Hf O O Hf Hf O O O O O O O O Pr Pr Pr Pr O O O O Gd Gd Pr O O Pr O O O O", "tags": "10001001011011011111001100001111101001110010110010011001110010110010011122221221212122121122222112222121121211221221121211111121211221122211111111111111111111111111", "positions_angstrom": [[4.122, 10.123, 15.313], [0.858, 0.258, 6.81], [0.683, 7.931, 6.462], [0.767, 7.976, 8.092], [5.159, 3.115, 12.148], [5.648, 7.048, 6.716], [1.409, 3.101, 6.875], [7.344, 9.94, 14.9], [6.904, 7.275, 5.664], [4.299, 1.148, 15.856], [0.46, 9.026, 12.78], [8.52, 2.298, 8.337], [2.374, 4.938, 16.881], [3.596, 7.414, 13.534], [2.857, 6.079, 8.181], [1.409, 9.855, 15.071], [1.157, 5.955, 17.117], [4.604, 2.016, 11.035], [9.916, 7.311, 11.068], [10.369, 9.734, 10.243], [10.346, 3.455, 6.616], [1.143, 9.414, 5.928], [8.454, 4.83, 14.826], [7.095, 8.678, 11.28], [4.306, 6.373, 6.06], [8.108, 4.556, 7.116], [7.948, 8.412, 7.748], [8.141, 2.042, 5.864], [4.066, 0.675, 11.709], [7.421, 2.48, 9.631], [9.055, 4.873, 11.441], [1.832, 5.182, 10.217], [7.027, 8.512, 14.232], [8.178, 8.204, 6.128], [5.436, 3.193, 13.76], [1.36, 10.481, 8.332], [1.685, 6.778, 5.934], [3.327, 2.881, 10.378], [6.538, 9.232, 9.838], [8.427, 7.699, 14.115], [8.206, 0.493, 6.418], [6.148, 6.028, 7.864], [9.602, 3.332, 11.556], [6.993, 0.261, 7.512], [5.594, 5.148, 17.036], [9.971, 8.867, 11.562], [1.627, 2.932, 8.462], [8.802, 3.104, 6.941], [8.444, 9.408, 11.746], [5.395, 8.51, 7.446], [6.852, 3.969, 9.367], [8.451, 2.391, 10.884], [1.995, 8.136, 10.034], [9.749, 0.4, 6.932], [2.838, 5.842, 6.587], [1.879, 3.541, 9.98], [8.76, 6.27, 10.729], [7.338, 7.023, 11.167], [6.639, 9.308, 8.181], [1.596, 1.596, 6.242], [8.502, 3.3, 14.371], [2.412, 4.269, 6.302], [6.202, 8.678, 12.676], [5.983, 1.752, 10.039], [9.667, 7.594, 5.938], [8.064, 9.692, 5.423], [2.629, 6.579, 9.723], [0.899, 9.18, 9.183], [7.376, 5.182, 8.433], [8.547, 6.019, 9.159], [9.595, 3.04, 13.146], [4.028, 6.624, 10.489], [4.651, 6.552, 22.766], [4.321, 8.302, 24.577], [3.172, 10.052, 24.151], [7.13, 4.802, 24.53], [8.579, 4.806, 20.752], [9.574, 8.305, 24.574], [7.172, 10.056, 22.571], [0.97, 3.073, 18.947], [0.509, 1.302, 23.044], [1.002, 6.605, 18.689], [5.765, 4.802, 23.052], [8.55, 8.296, 20.508], [3.175, 3.052, 24.148], [1.878, 4.808, 24.527], [4.511, 2.156, 14.593], [7.178, 6.546, 22.569], [2.854, 1.433, 16.582], [7.464, 10.063, 20.494], [4.648, 3.052, 22.758], [4.647, 10.055, 22.766], [9.9, 6.556, 22.761], [1.876, 1.302, 24.517], [9.573, 4.808, 24.577], [2.229, 10.072, 20.436], [3.346, 8.212, 20.439], [8.428, 6.553, 24.154], [5.763, 1.304, 23.056], [9.571, 1.298, 24.572], [8.427, 3.053, 24.159], [6.03, 1.288, 20.864], [1.923, 3.056, 22.564], [2.386, 3.178, 20.354], [5.088, 4.666, 18.894], [7.179, 3.053, 22.573], [3.346, 5.121, 20.112], [9.899, 3.056, 22.769], [0.842, 1.177, 20.878], [10.096, 1.33, 19.292], [9.893, 10.052, 22.756], [7.132, 8.302, 24.523], [9.987, 4.742, 19.268], [1.923, 10.05, 22.564], [1.927, 6.552, 22.564], [7.498, 3.047, 20.512], [7.402, 6.567, 20.473], [4.318, 1.307, 24.577], [4.888, 8.454, 19.109], [3.175, 6.551, 24.152], [3.78, 3.06, 18.835], [4.885, 1.359, 19.115], [2.069, 6.646, 20.513], [5.982, 6.687, 19.03], [0.831, 4.869, 20.863], [5.462, 1.284, 16.992], [0.514, 4.806, 23.05], [1.305, 7.172, 16.068], [1.88, 8.304, 24.521], [8.582, 1.313, 20.772], [0.761, 8.255, 20.888], [8.426, 10.052, 24.153], [7.129, 1.307, 24.532], [9.876, 8.369, 18.911], [6.058, 8.37, 20.954], [4.32, 4.798, 24.572], [0.513, 8.306, 23.046], [5.761, 8.304, 23.052], [10.308, 5.008, 17.137], [3.327, 1.371, 20.614], [6.051, 4.771, 20.836], [6.296, 3.009, 18.91], [8.859, 10.187, 18.912], [5.047, 4.712, 14.127], [10.335, 1.111, 17.33], [9.042, 2.346, 15.552], [7.747, 6.198, 16.402], [2.994, 9.617, 13.212], [0.901, 2.744, 16.379], [7.898, 0.623, 16.684], [8.946, 3.038, 18.944], [9.34, 8.339, 16.974], [6.995, 2.801, 13.976], [6.108, 7.493, 15.113], [10.355, 8.423, 14.917], [2.443, 9.651, 16.916], [4.012, 6.362, 15.684], [3.656, 10.194, 18.851], [3.849, 7.9, 17.5], [5.092, 6.242, 12.329], [8.802, 6.421, 18.853], [6.223, 10.026, 18.868], [0.575, 3.082, 10.903], [1.013, 9.76, 18.831]]}, "structure_after_r2SCAN": {"cell_angstrom": [10.5, 10.5, 30.0], "elements": "O Si Si O O Si Si O O Si O O O O O O Si Si O O O O O Si O O O O O Si O O Si Si Si O O O O O Si O Si O O Si O Si O O O O O O Si Si Si O Si O Si O O O O O Si Si Si O O O O O Hf O O O O O Hf O Hf O Hf O O O O Hf O O O O O Hf O Hf Hf O Hf O O Hf Hf O O O O Hf O O Hf O O Hf Hf O Hf Hf O Hf Hf O O O Hf O O O O Hf O Hf O O Hf Hf O O O O O O O O Pr Pr Pr Pr O O O O Gd Gd Pr O O Pr O O O O", "tags": "10001001011011011111001100001111101001110010110010011001110010110010011122221221212122121122222112222121121211221221121211111121211221122211111111111111111111111111", "positions_angstrom": [[4.154, 10.253, 15.192], [0.858, 0.258, 6.81], [0.683, 7.931, 6.462], [0.767, 7.976, 8.092], [5.206, 3.137, 12.08], [5.648, 7.048, 6.716], [1.409, 3.101, 6.875], [7.426, 10.05, 14.84], [6.904, 7.275, 5.664], [4.321, 1.27, 15.761], [0.519, 9.08, 12.703], [8.52, 2.298, 8.337], [2.444, 5.008, 16.706], [3.631, 7.526, 13.528], [2.857, 6.079, 8.181], [1.417, 10.018, 14.966], [1.251, 6.045, 16.998], [4.615, 2.037, 10.997], [9.914, 7.327, 11.07], [10.337, 9.744, 10.197], [10.346, 3.455, 6.616], [1.143, 9.414, 5.928], [8.497, 4.964, 14.727], [7.114, 8.722, 11.279], [4.306, 6.373, 6.06], [8.108, 4.556, 7.116], [7.948, 8.412, 7.748], [8.141, 2.042, 5.864], [4.07, 0.696, 11.668], [7.42, 2.479, 9.626], [9.05, 4.88, 11.425], [1.812, 5.188, 10.208], [7.06, 8.618, 14.214], [8.178, 8.204, 6.128], [5.456, 3.302, 13.68], [1.36, 10.481, 8.332], [1.685, 6.778, 5.934], [3.318, 2.898, 10.378], [6.55, 9.244, 9.836], [8.435, 7.768, 14.074], [8.206, 0.493, 6.418], [6.148, 6.028, 7.864], [9.596, 3.339, 11.551], [6.993, 0.261, 7.512], [5.703, 5.226, 16.934], [9.982, 8.89, 11.53], [1.627, 2.932, 8.462], [8.802, 3.104, 6.941], [8.464, 9.442, 11.744], [5.395, 8.51, 7.446], [6.852, 3.969, 9.367], [8.442, 2.399, 10.887], [1.988, 8.14, 10.032], [9.749, 0.4, 6.932], [2.838, 5.842, 6.587], [1.871, 3.548, 9.976], [8.756, 6.285, 10.732], [7.343, 7.058, 11.183], [6.639, 9.308, 8.181], [1.596, 1.596, 6.242], [8.509, 3.415, 14.352], [2.412, 4.269, 6.302], [6.221, 8.738, 12.673], [5.977, 1.746, 9.996], [9.667, 7.594, 5.938], [8.064, 9.692, 5.423], [2.625, 6.576, 9.721], [0.899, 9.18, 9.183], [7.376, 5.182, 8.433], [8.531, 6.038, 9.163], [9.605, 3.073, 13.146], [4.035, 6.618, 10.456], [4.816, 6.64, 22.613], [4.486, 8.39, 24.424], [3.337, 10.14, 23.998], [7.295, 4.89, 24.378], [8.71, 4.891, 20.627], [9.739, 8.393, 24.421], [7.337, 10.144, 22.418], [1.082, 3.155, 18.803], [0.674, 1.391, 22.892], [1.121, 6.673, 18.572], [5.93, 4.89, 22.9], [8.664, 8.384, 20.39], [3.34, 3.14, 23.996], [2.042, 4.896, 24.374], [4.497, 2.31, 14.527], [7.343, 6.634, 22.416], [2.888, 1.542, 16.51], [7.576, 10.155, 20.35], [4.813, 3.14, 22.605], [4.812, 10.143, 22.614], [10.064, 6.644, 22.608], [2.041, 1.391, 24.364], [9.738, 4.896, 24.424], [2.363, 10.163, 20.302], [3.467, 8.292, 20.299], [8.593, 6.641, 24.001], [5.928, 1.393, 22.903], [9.736, 1.386, 24.42], [8.592, 3.142, 24.006], [6.157, 1.366, 20.728], [2.088, 3.144, 22.412], [2.507, 3.278, 20.195], [5.217, 4.746, 18.774], [7.344, 3.141, 22.42], [3.473, 5.224, 19.965], [10.064, 3.145, 22.616], [0.979, 1.264, 20.744], [10.212, 1.412, 19.174], [10.058, 10.141, 22.603], [7.297, 8.39, 24.37], [10.102, 4.828, 19.154], [2.088, 10.138, 22.411], [2.092, 6.64, 22.412], [7.633, 3.13, 20.368], [7.533, 6.653, 20.332], [4.482, 1.395, 24.424], [5.008, 8.546, 18.976], [3.34, 6.64, 23.999], [3.908, 3.162, 18.718], [4.988, 1.455, 18.988], [2.206, 6.736, 20.373], [6.116, 6.782, 18.902], [0.972, 4.953, 20.726], [5.508, 1.379, 16.881], [0.679, 4.895, 22.897], [1.428, 7.311, 16.005], [2.045, 8.393, 24.368], [8.702, 1.4, 20.634], [0.892, 8.323, 20.761], [8.591, 10.14, 24.0], [7.294, 1.395, 24.379], [9.978, 8.46, 18.819], [6.185, 8.474, 20.811], [4.484, 4.886, 24.419], [0.678, 8.394, 22.893], [5.926, 8.392, 22.9], [10.39, 5.112, 17.016], [3.444, 1.475, 20.464], [6.192, 4.862, 20.697], [6.418, 3.082, 18.787], [8.971, 10.267, 18.808], [5.058, 4.833, 14.007], [10.401, 1.161, 17.232], [9.034, 2.502, 15.572], [7.816, 6.333, 16.326], [2.981, 9.704, 13.156], [0.929, 2.848, 16.282], [7.945, 0.732, 16.642], [9.075, 3.129, 18.833], [9.398, 8.396, 16.907], [7.003, 2.917, 13.963], [6.15, 7.63, 15.136], [10.402, 8.51, 14.845], [2.494, 9.717, 16.807], [4.09, 6.444, 15.616], [3.782, 10.276, 18.748], [3.952, 7.966, 17.412], [5.136, 6.396, 12.304], [8.921, 6.502, 18.752], [6.346, 10.122, 18.718], [0.572, 3.089, 10.906], [1.112, 9.844, 18.742]]}, "notes_on_the_results": {"known_limit": "Where our DFT code holds a lanthanide's 4f shell in the core, it uses pslibrary's PAW files with an added f projector. That projector was set by agreement with VASP, so a repeat in VASP isn't wholly independent. "}, "run_times": ["melt and quench of 2 cells with the learned potential PET-MAD, 64 runs (164 atoms): 1,934 to 5,823 s each on 4 vCPUs (AMD EPYC, Intel Xeon).", "r²SCAN relaxation in VASP, 128 runs (164 atoms): 898 to 4,539 s each on 16 vCPUs (AMD EPYC, Intel Xeon).", "HSE06 single point in VASP, 4 runs (164 atoms): 1,324 to 2,390 s each on 16 vCPUs (AMD EPYC, Intel Xeon)."]}